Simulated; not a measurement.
{"formula": "CsMn(SCN)3", "space_group": "P2_1/c", "property": "altermagnetism and spin splitting", "method": {"name": "r²SCAN", "program": "dft", "known_error": "Its classing of a given order agreed with a second analysis for all 137 antiferromagnets in our tests, so it is as sure as the calculated order and structure."}, "notes": ["The remaining notes are on the crystal's structure and ground state.", "r²SCAN can choose the wrong magnetic order, or give one to a crystal that really has none."], "caution": "The crystal's structure or ground state is in some doubt; see the notes after the results.", "values": {"is_altermagnet": false, "largest_spin_moment_within_a_sphere_μB": 4.09, "best_other_order_less_best_altermagnet_meV_per_magnetic_atom": -17}, "structure": {"cell": {"a": 5.681, "b": 13.665, "c": 13.547, "beta": 109.08}, "sites": [["Cs", "4e", 0.071, 0.2206, 0.2148], ["Mn", "2a", 0, 0, 0], ["Mn", "2d", 0.5, 0, 0.5], ["C", "4e", 0.0369, 0.5961, 0.0758], ["C", "4e", 0.3236, 0.5494, 0.738], ["C", "4e", 0.4812, 0.6224, 0.4944], ["N", "4e", 0.1535, 0.0611, 0.426], ["N", "4e", 0.2093, 0.5028, 0.6654], ["N", "4e", 0.2783, 0.5911, 0.4738], ["S", "4e", 0.239, 0.1671, 0.9776], ["S", "4e", 0.2956, 0.6482, 0.0783], ["S", "4e", 0.4797, 0.6157, 0.8383]], "relaxed_in": "r²SCAN", "starting_structure": "a measured one from the Crystallography Open Database"}, "ground_state": {"method": "r²SCAN", "program": "dft", "energy_above_hull_meV_per_atom": 175, "magnetic_order": "antiferromagnetic"}, "notes_on_the_results": {"notes": ["In the calculated order, spins are opposed in all of the Mn1–Mn1 pairs at 5.68 Å and in all of the Mn2–Mn2 pairs at 5.68 Å. An element's sites are numbered as they come in the structure. The real crystal's pattern can be another.", "It isn't an altermagnet, since a translation takes one spin's atoms to the other's, which makes the two spins' bands the same at every k-point. Of the orders that were searched, the best altermagnet lies 17 meV per Mn higher.", "The remaining notes are on the crystal's structure and ground state.", "Without a U, the gap in r²SCAN of a compound with moments on an open d shell can be several times too narrow."]}}